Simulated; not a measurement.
{"defect": "interstitial O", "place": "4.1 Å into the β-Ga₂O₃ from interface 2, β-Ga₂O₃(-201) over amorphous SiO₂", "stack": "amorphous SiO₂ on β-Ga₂O₃(-201)", "series": ["interstitial O in a stack of amorphous SiO₂ on β-Ga₂O₃(-201), by its depth at interface 2, β-Ga₂O₃(-201) over amorphous SiO₂"], "model": "The clean cell has 249 atoms and is 10.6 × 10.6 Å in the plane. It repeats 14 Å of β-Ga₂O₃ and 13 Å of amorphous SiO₂, with no vacuum. The periodic stack has 14 Å of β-Ga₂O₃(-201), at its own lattice, and 13 Å of amorphous SiO₂, with two abrupt interfaces and no hydrogen. The glass was melted and quenched between the crystal's faces, with springs to keep the crystal whole, on the learned potential NEP89, and then annealed on the learned potential PET-MAD, while a restraint kept the layers from polarising along the normal. This one was chosen from 8 that r²SCAN relaxed, by their energies, gaps, built-in fields and odd coordinations. r²SCAN aged it by keeping whichever of 210 local disturbances lowered it, and relaxed its atoms and its period. In r²SCAN its highest filled orbital is a tail state, mostly on one O atom. It is one model of many possible local structures. In HSE06 the clean stack has filled states on O up to 0.4 eV over the crystal's valence edge, which can take a hole from a defect.", "method": "Plane-wave PAW DFT in our DFT code, with waves that fade out about a cutoff of 510 eV and end at 561, the one k-point (¼, ¼, ¼) and 0.01 eV of Gaussian smearing. The meta-GGA r²SCAN and the screened hybrid HSE06 each relaxed all the atoms, at a fixed lattice. The learned potential PET-MAD, which knows no charge, relaxed 78 starts near this site and proposed 32 forms. Rough neutral single points, and then the relaxed states' orbitals, suggested which charges could be stable with the Fermi level between about -0.2 and 4.4 eV on HSE06's scale below. No charge past ±4 was tried, nor past ±2 in a cell that differs from the clean one only by an O atom or an added H. r²SCAN relaxed the likeliest forms, and some that were built by rule, with the charge +2, +1, 0, −1 or −2. In each charge that it held, it also relaxed any new form among the lowest two that another learned potential found from those forms and 32 or more distortions. That search had two rounds, whose starts and forms are counted together, repeats included. The second had more and other distortions, and handed up to twice as many forms to r²SCAN. HSE06 relaxed the lowest of them and further starts, with the charge +1, 0, −1 or −2. Each charge's lowest state was then solved again, in every functional, with a free spin and a search for lower electronic states. A charge counts only if it stays at the defect. Its periodic images are removed by this study's own solution of Komsa and Pasquarello's model, with a Gaussian charge and a fitted dipole between layers of calculated permittivity, lined up at the far atoms. As a check, HSE06 relaxed each state again in a cell of twice the area, without that search. A layer's band edges are calculated apart, in the same functional on a k-mesh, and lined up by the potential at its inner atoms. They are the bulk material's, and lack a thin layer's confinement, though a monolayer's are those of the lone sheet. A crystal's have r²SCAN's shift from spin–orbit coupling, which nothing else has, and a glass's lie in the tails of its bands. No energy has vibrations or temperature.", "known_errors": "Against 10 measured levels of dangling bonds at Si and SiC under SiO₂, HSE06 was 0.58 eV off on average (28% of the gap). That failed our check, as it did no better between like cases than predicting no change. On Si its +1/0 levels were on average 0.31 eV too low (28%), and its 0/−1 levels 0.13 eV too high (12%). On SiC those of a C adatom over a second-layer C, which may not be the measured centre, were 2.01 eV too high (62%). Against 46 measured levels of main-group defects in bulk crystals, placed in the middle of such stacks' channels, HSE06 gave a value for 43, and was 0.13 eV off on average (7% of the gap). That missed our marks, but beat predicting no change between like cases. Against 24 measured levels of transition metals placed likewise, HSE06 was 0.18 eV off on average (13% of the gap). That passed our check. Against 9 measured levels in insulators, which are less surely assigned, HSE06 gave a value for 7, and was 0.54 eV off on average (8% of the insulator's calculated gap), mostly too low. That missed our marks, but beat predicting no change between like cases. Against 36 measured valence offsets at insulators, HSE06 was 0.73 eV off on average (36% of their size), mostly too low. That missed our marks, but beat predicting no change between like cases. HSE06's isotropic hyperfine couplings were a median of 22% from 9 measured ones. That missed our marks, but beat predicting no change between like cases. This stack's HSE06 barrier for holes from β-Ga₂O₃ into amorphous SiO₂, as a mean over its interfaces, is 0.39 eV (39%) under the median of 3 laboratories' measurements, which span 0.8 eV. A 4×4 k-mesh moved r²SCAN's formation energies of seven defects by up to 0.03 eV (about 1%) in a stack on Si that is 12 Å wide, and a Si vacancy's by 0.18 eV (about 5%) in one of 11 Å. The search for forms had one round unless the method says two, and it can miss a lower one, above all in a glass. After one round, a harder search put some charge over 0.1 eV lower in r²SCAN in 18 of 70 random defects, by 0.55 eV on average (19% of those formation energies) and up to 1.3. After two, a third round did so in 8 of 50 others, by 0.47 eV on average (23% of those formation energies) and up to 1.0. A state with fewer than two unpaired electrons had our DFT code's light search for lower electronic states, and its standard one lowered none of 180 such states. In 139 defects, VASP's r²SCAN levels on the same structures differed by 0.02 eV on average (0.8% of the first layer's HSE06 gap).", "notes": ["A cell of twice the area moves HSE06's energy of charge −2 by +0.19 eV, so the values aren't converged to better than that."], "conventions": "Edges, levels and orbitals count from each functional's own valence edge of β-Ga₂O₃, where that layer comes nearest to the defect. A formation energy has the Fermi level there, and exchanges atoms with O₂ molecules. Atoms keep their numbers in the clean stack. The near atoms' places count from the defect's centre, with z across the layers. Each is at its periodic image nearest that, so a bond may cross the cell's edge. An IAO charge is an atom's charge in our DFT code's intrinsic atomic orbitals. A distortion includes any shift of whole layers against each other, which so small a cell can exaggerate.", "band_edges_eV": {"HSE06": {"β-Ga₂O₃": {"valence": 0.0, "conduction": 4.19}, "amorphous SiO₂": {"valence": -0.39, "conduction": 7.08}}, "HISS": {"β-Ga₂O₃": {"valence": 0.0, "conduction": 5.35}, "amorphous SiO₂": {"valence": -0.4, "conduction": 8.14}}, "TASK": {"β-Ga₂O₃": {"valence": 0.0, "conduction": 4.22}, "amorphous SiO₂": {"valence": -0.45, "conduction": 8.05}}, "r²SCAN": {"β-Ga₂O₃": {"valence": 0.0, "conduction": 3.02}, "amorphous SiO₂": {"valence": -0.36, "conduction": 6.0}}, "G₀W₀ from HSE06, in the bulk crystal, on HSE06's scale, with no like correction to the defect's levels": {"known_error": "G₀W₀'s edges aren't shown to be better than the hybrids'. It has no vertex terms or vibrations, its gap of Si is 1.41 eV, or 26% over the 1.12 measured at room temperature, and a start from r²SCAN made seven crystals' gaps 6 to 15% narrower.", "β-Ga₂O₃": {"valence": -1.09, "conduction": 4.38}}}, "lowest held charges as the Fermi level rises through the gap of β-Ga₂O₃": {"HSE06": ["0", "−2"], "HISS": ["0", "−2"], "TASK": ["0", "−2"], "r²SCAN": ["0", "−2"]}, "charge_transition_levels": [{"charges": "0/−1", "eV": {"HSE06": 3.08, "HISS": 3.85, "TASK": 2.08, "r²SCAN": 1.94}, "against β-Ga₂O₃": {"in the gap": ["HSE06", "HISS", "TASK", "r²SCAN"]}, "in_HSE06": {"both_charges_can_be_the_lowest": false, "mass_weighted_distortion_angstrom_root_u": 6.3, "note": "The two charges differ in their bonds, so the distortion and any relaxation energy include that rebonding, which may have a barrier.", "from the edges of β-Ga₂O₃, eV": {"over_valence": 3.08, "under_conduction": 1.12}, "from the edges of amorphous SiO₂, eV": {"over_valence": 3.47, "under_conduction": 4.0}, "at the fixed atoms of charge −1": {"vertical_level_eV": 0.48, "relaxation_energy_eV": 2.6}, "eV in a cell of twice the area": 3.1}}, {"charges": "0/−2", "eV": {"HSE06": 2.75, "HISS": 3.49, "TASK": 1.91, "r²SCAN": 1.78}, "against β-Ga₂O₃": {"in the gap": ["HSE06", "HISS", "TASK", "r²SCAN"]}, "in_HSE06": {"both_charges_can_be_the_lowest": true, "mass_weighted_distortion_angstrom_root_u": 11.7, "note": "The two charges differ in their bonds, so the distortion and any relaxation energy include that rebonding, which may have a barrier.", "from the edges of β-Ga₂O₃, eV": {"over_valence": 2.75, "under_conduction": 1.44}, "from the edges of amorphous SiO₂, eV": {"over_valence": 3.14, "under_conduction": 4.33}, "eV in a cell of twice the area": 2.84}}, {"charges": "−1/−2", "eV": {"HSE06": 2.42, "HISS": 3.12, "TASK": 1.74, "r²SCAN": 1.62}, "against β-Ga₂O₃": {"in the gap": ["HSE06", "HISS", "TASK", "r²SCAN"]}, "in_HSE06": {"both_charges_can_be_the_lowest": false, "mass_weighted_distortion_angstrom_root_u": 7.0, "note": "The two charges differ in their bonds, so the distortion and any relaxation energy include that rebonding, which may have a barrier.", "from the edges of β-Ga₂O₃, eV": {"over_valence": 2.42, "under_conduction": 1.77}, "from the edges of amorphous SiO₂, eV": {"over_valence": 2.81, "under_conduction": 4.66}, "at the fixed atoms of charge −1": {"vertical_level_eV": 4.98, "relaxation_energy_eV": 2.56}, "at the fixed atoms of charge −2": {"vertical_level_eV": 0.61, "relaxation_energy_eV": 1.81}, "eV in a cell of twice the area": 2.58}}], "U = E(q+1) + E(q−1) − 2E(q), in eV, by q": {"−1": {"HSE06": -0.65, "HISS": -0.73, "TASK": -0.34, "r²SCAN": -0.33}}, "charge_states": [{"charge": "0", "formation_energy_eV": {"HSE06": 1.6, "HISS": 1.55, "r²SCAN": 1.45}, "in_HSE06": {"net_spin_moment_mu_B": 0, "atoms": [{"atom": "O250", "bonds_angstrom": {"O105": 1.425, "Ga17": 1.87}, "bond_angles_degrees": [103.0], "iao_charge": -0.4}, {"atom": "Ga17", "bonds_angstrom": {"O63": 1.801, "O92": 1.804, "O99": 1.812, "O250": 1.87}, "bond_angles_degrees": [102.9, 102.9, 104.9, 112.8, 113.3, 117.9], "iao_charge": 1.13, "iao_charge_in_the_clean_stack": 1.14}, {"atom": "O105", "bonds_angstrom": {"O250": 1.425, "Ga11": 1.976, "Ga12": 1.993, "Ga2": 2.087}, "bond_angles_degrees": [93.9, 95.9, 104.2, 108.4, 124.3, 132.4], "iao_charge": -0.38, "iao_charge_in_the_clean_stack": -0.74}], "new_bonds_angstrom": {"Ga17–O250": 1.87, "O105–O250": 1.42}, "broken_bonds_angstrom": {"Ga17–O105": 2.59}, "largest_move_of_a_host_atom_angstrom": {"within 5 Å": 0.41, "beyond": 0.1}, "localised_orbitals": [{"eV": 0.18, "spin": "both", "filling": 1.0, "share_on_the_near_atoms": 0.51, "largest_shares": {"O250": 0.25, "O127": 0.17, "O105": 0.09, "O74": 0.06}}], "included_correction_for_periodic_images_eV": 0.0, "near_atoms_angstrom": {"O250": [0.0, 0.0, 0.0], "O105": [-0.03, -0.13, -1.42], "Ga17": [-1.33, 1.27, 0.33], "O74": [1.38, 0.57, 2.06], "O76": [-0.81, -1.54, 2.04], "Ga11": [1.76, 0.49, -1.99], "Ga12": [-0.8, -1.9, -1.88], "Ga21": [2.49, -0.57, 1.16], "O111": [0.56, -2.69, -0.69], "O119": [2.69, -0.65, -0.72], "O63": [-1.43, 1.29, 2.13], "O92": [-0.69, 2.75, -0.49], "O99": [-2.82, 0.6, -0.45], "Ga22": [0.35, -2.67, 1.17], "Ga27": [-0.2, 0.0, 3.07], "O101": [2.13, 2.09, -0.91], "Ga2": [-1.03, 0.94, -2.91]}}, "change of HSE06's formation energy in a cell of twice the area, eV": 0.01, "higher_forms_without_the_electronic_search": {"r²SCAN": [{"eV_higher": 0.12, "net_spin_moment_mu_B": 0, "new_bonds_angstrom": {"Ga17–O250": 2.02, "Ga19–O250": 2.16, "O76–O250": 1.46}}, {"eV_higher": 0.35, "net_spin_moment_mu_B": 0, "new_bonds_angstrom": {"Ga6–O250": 1.97, "Ga7–O111": 2.03, "Ga12–O250": 1.93, "O111–O250": 1.44}, "broken_bonds_angstrom": {"Ga6–O111": 2.69, "Ga12–O111": 2.64}}, {"eV_higher": 0.7, "net_spin_moment_mu_B": 0, "new_bonds_angstrom": {"Ga2–O250": 1.96, "Ga17–O250": 1.88, "O105–O250": 1.44}, "broken_bonds_angstrom": {"Ga2–O105": 2.7, "Ga17–O105": 3.02}}, {"eV_higher": 1.1, "net_spin_moment_mu_B": 0, "new_bonds_angstrom": {"Ga11–O250": 1.91, "Ga21–O250": 1.89, "O119–O250": 1.43}, "broken_bonds_angstrom": {"Ga11–O119": 2.71, "Ga21–O119": 2.36}}]}}, {"charge": "−1", "formation_energy_eV": {"HSE06": 4.68, "HISS": 5.4, "r²SCAN": 3.39}, "in_HSE06": {"net_spin_moment_mu_B": 1, "atoms": [{"atom": "O250", "bonds_angstrom": {"Ga17": 1.887, "Ga21": 2.033}, "bond_angles_degrees": [172.1], "iao_charge": -0.52}], "new_bonds_angstrom": {"Ga17–O250": 1.89, "Ga21–O250": 2.03}, "largest_move_of_a_host_atom_angstrom": {"within 5 Å": 0.56, "beyond": 0.12}, "hirshfeld_spins": {"O250": 0.67, "O74": 0.2}, "hyperfine_couplings_MHz": [{"atom": "O250", "isotope": "O-17", "isotropic": -55.2, "principal_values": [-295.4, 64.4, 65.3]}, {"atom": "O74", "isotope": "O-17", "isotropic": -67.6, "principal_values": [-144.3, -29.5, -28.9]}, {"atom": "O105", "isotope": "O-17", "isotropic": -62.2, "principal_values": [-97.6, -44.5, -44.4]}, {"atom": "O90", "isotope": "O-17", "isotropic": -8.2, "principal_values": [-12.5, -6.1, -6.0]}], "localised_orbitals": [{"eV": 0.78, "spin": "up", "filling": 1.0, "share_on_the_near_atoms": 0.73, "largest_shares": {"O74": 0.29, "O250": 0.27, "O105": 0.15, "O90": 0.06}}, {"eV": 4.6, "spin": "down", "filling": 0.0, "share_on_the_near_atoms": 0.9, "largest_shares": {"O250": 0.59, "O74": 0.18, "O105": 0.09}}], "included_correction_for_periodic_images_eV": 0.04, "near_atoms_angstrom": {"O250": [0.66, 0.25, 0.53], "Ga17": [-1.03, 1.03, 0.22], "O105": [-0.18, -0.04, -1.47], "Ga11": [1.64, 0.54, -1.85], "O76": [-0.82, -1.54, 2.03], "Ga21": [2.44, -0.54, 1.12], "Ga12": [-0.78, -1.82, -1.9], "O63": [-1.38, 1.25, 2.08], "O111": [0.57, -2.64, -0.68], "O99": [-2.72, 0.58, -0.38], "O92": [-0.66, 2.7, -0.46], "O74": [1.54, 0.49, 2.42], "Ga22": [0.36, -2.66, 1.16], "O119": [2.76, -0.64, -0.76], "Ga27": [-0.21, 0.0, 3.1], "O101": [2.18, 2.14, -0.89], "Ga2": [-1.0, 0.89, -2.93]}}, "change of HSE06's formation energy in a cell of twice the area, eV": 0.03, "higher_forms_without_the_electronic_search": {"HSE06": [{"eV_higher": 0.21, "net_spin_moment_mu_B": 1, "new_bonds_angstrom": {"Ga17–O250": 1.94, "Ga19–O250": 2.11, "Ga22–O250": 2.23}}], "r²SCAN": [{"eV_higher": 0.19, "net_spin_moment_mu_B": 1, "new_bonds_angstrom": {"Ga17–O250": 1.95, "Ga19–O250": 2.13, "Ga22–O250": 2.16}}, {"eV_higher": 1.01, "net_spin_moment_mu_B": 1, "new_bonds_angstrom": {"Ga12–O250": 1.89, "Ga17–O250": 2.01, "Ga19–O250": 1.91}, "broken_bonds_angstrom": {"Ga12–O109": 2.57}}]}}, {"charge": "−2", "formation_energy_eV": {"HSE06": 7.1, "HISS": 8.52, "r²SCAN": 5.01}, "in_HSE06": {"net_spin_moment_mu_B": 0, "atoms": [{"atom": "O250", "bonds_angstrom": {"Ga17": 1.935, "Ga11": 2.009, "Ga21": 2.035, "Ga18": 2.213}, "bond_angles_degrees": [87.3, 88.3, 93.9, 99.4, 132.5, 138.5], "iao_charge": -0.78}, {"atom": "Ga11", "bonds_angstrom": {"O101": 1.885, "O119": 1.911, "O148": 1.986, "O105": 1.989, "O250": 2.009}, "iao_charge": 1.14, "iao_charge_in_the_clean_stack": 1.12}, {"atom": "O122", "bonds_angstrom": {"Si172": 1.616, "Ga6": 1.922}, "bond_angles_degrees": [110.4], "iao_charge": -0.87, "iao_charge_in_the_clean_stack": -0.84}, {"atom": "O126", "bonds_angstrom": {"Si153": 1.632, "Ga15": 2.072, "Ga10": 2.075}, "bond_angles_degrees": [101.9, 117.4, 120.8], "iao_charge": -0.82, "iao_charge_in_the_clean_stack": -0.8}], "new_bonds_angstrom": {"Ga11–O250": 2.01, "Ga17–O250": 1.94, "Ga18–O250": 2.21, "Ga21–O250": 2.04, "Ga36–O74": 2.13}, "broken_bonds_angstrom": {"Ga11–O122": 2.86, "Ga11–O126": 2.42}, "largest_move_of_a_host_atom_angstrom": {"within 5 Å": 0.91, "beyond": 0.21}, "localised_orbitals": [{"eV": 0.98, "spin": "both", "filling": 1.0, "share_on_the_near_atoms": 0.69, "largest_shares": {"O250": 0.32, "O74": 0.16, "O105": 0.09}}], "included_correction_for_periodic_images_eV": 0.14, "near_atoms_angstrom": {"O105": [-0.29, -0.09, -1.35], "Ga17": [-0.93, 1.03, 0.23], "O250": [0.98, 0.92, 0.46], "Ga11": [1.54, 0.7, -1.46], "O76": [-0.79, -1.49, 1.98], "Ga21": [2.36, -0.41, 1.16], "O63": [-1.33, 1.24, 2.08], "Ga12": [-0.76, -1.85, -1.91], "O99": [-2.7, 0.63, -0.32], "O111": [0.57, -2.66, -0.66], "O92": [-0.67, 2.75, -0.45], "O119": [2.71, -0.64, -0.75], "Ga22": [0.38, -2.68, 1.17], "Ga2": [-0.98, 0.86, -2.86], "Ga27": [-0.22, -0.01, 3.16], "O74": [1.62, 0.33, 2.72], "Ga18": [1.05, 3.11, 0.16], "O101": [2.31, 2.35, -1.0], "O148": [0.73, 1.48, -3.09], "Ga6": [2.33, -2.47, -1.57], "O122": [1.57, -1.63, -3.13], "O126": [3.5, 0.92, -2.85], "Ga10": [4.65, -0.36, -1.68], "Ga15": [3.84, 2.75, -1.94], "Si172": [2.43, -2.0, -4.44], "Si153": [3.61, 0.76, -4.47]}}, "change of HSE06's formation energy in a cell of twice the area, eV": 0.19, "higher_forms_without_the_electronic_search": {"r²SCAN": [{"eV_higher": 0.41, "net_spin_moment_mu_B": 0, "new_bonds_angstrom": {"Ga17–O250": 1.91, "Ga19–O250": 2.01, "Ga22–O250": 1.97, "Ga37–O76": 2.07}}, {"eV_higher": 0.58, "net_spin_moment_mu_B": 0, "new_bonds_angstrom": {"Ga17–O250": 1.84, "Ga22–O250": 1.96, "Ga27–O250": 2.03, "Ga37–O76": 2.0}}]}}], "to_add_to_HSE06's_formation_energies_eV": {"with O from β-Ga₂O₃ that is in equilibrium with the element Ga": 3.27}, "charges_tried_and_not_held": {"HSE06": {"+1": "the charge or a change of bonds went elsewhere in the stack"}, "r²SCAN": {"+2": "a hole lay in the stack's own filled states, wholly or in part", "+1": "the charge or a change of bonds went elsewhere in the stack"}}, "agreement_of_the_functionals": {"formation_energies_of_one_sign": "3 of 3"}, "run_times": ["r²SCAN relaxation in our DFT code (249 atoms): 51 s on 16 vCPUs (AMD EPYC).", "search of the defect's forms with the learned potential PET-MAD, 2 runs (250 atoms): 347 to 497 s each on 16 vCPUs (AMD EPYC).", "r²SCAN single point with a search for lower states in our DFT code (249 atoms): 101 s on 16 vCPUs (AMD EPYC).", "r²SCAN rough single points on the proposed forms in our DFT code, 8 runs (250 atoms): 131 to 142 s each on 16 vCPUs (AMD EPYC 9755, Intel Xeon 6975P-C).", "r²SCAN relaxation in our DFT code, 26 runs (249 to 250 atoms): 11 to 36 s each on one H100.", "relaxations with a learned potential, and not DFT, 6 runs (250 atoms): 6 to 20 s each on one shared H100.", "r²SCAN single point with a search for lower states in our DFT code, 5 runs (250 atoms): 12 to 14 s each on one H100.", "HSE06 relaxation in our DFT code (249 atoms): 293 s on 16 vCPUs (AMD EPYC).", "HSE06 single point with a search for lower states in our DFT code (249 atoms): 37 s on one H200.", "HSE06 relaxation in our DFT code, 9 runs (250 to 499 atoms): 15 to 83 s each on one H100.", "HSE06 single point with a search for lower states in our DFT code, 6 runs (250 atoms): 35 to 84 s each on one H100.", "HISS single point with a search for lower states in our DFT code, 4 runs (249 to 250 atoms): 51 to 61 s each on one H100.", "TASK single point with a search for lower states in our DFT code, 3 runs (250 atoms): 12 to 14 s each on one H100.", "TASK single point with a search for lower states in our DFT code (249 atoms): 143 s on 16 vCPUs (AMD EPYC).", "HSE06 relaxation in our DFT code (498 atoms): 26 s on one H200."]}